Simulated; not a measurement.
{"material": "Fm-3m YP(100) on Fd-3m YRh₂(100)", "family": "joints between two conductors", "design": {"substrate": "YRh2", "film": "YP", "fit": 1}, "method": "One abrupt interface between two stoichiometric slabs in vacuum, at 0 K, with the film strained to the substrate. Indices are on the axes of each space group's standard setting. Each crystal was relaxed beforehand in r²SCAN+rVV10 in VASP. The learned potential PET-MAD ranked its faces and endings, and with D3 chose the arrangement, and but for magnetic metals and some other magnets set the film's thinning and inner displacements and each slab's far face, which DFT holds as they are. r²SCAN+rVV10 in our DFT code (PAW, 480 eV, dipole correction) relaxed up to 6 Å on each side of the interface, and the same atoms of each slab alone, for up to three pairs of endings. The values are those of the pair with the highest work of separation less the cost of its two cuts, which is the potential's less what the bare slabs gain in DFT.", "check_against_measurements": {"summary": "The works were compared with published values for 30 pairs. The 6 pairs of solid elements, whose values rest on estimated surface energies, were 0.27 J/m² off (root mean square), but the 24 of a metal on a carbide, nitride or boride, mostly measured as liquid drops and then raised by 28% (the median by which the solid metals' calculated surface energies exceed their liquids' measured surface tensions), were 1.3 J/m² too high on average, and their differences hardly beat predicting none (1.15 against 1.26 J/m²). The work functions of 41 faces, nearly all of elements, were 0.31 eV off, and 0.11 eV too low on average. Works between other compounds, and the distance, are unchecked. About a fifth of the library was added after this comparison: most of its magnets, ordered alloys and semimetals, every crystal of over 24 atoms, and those with Pr, Nd or a noble gas.", "properties": {"work of separation": {"bar": "missed, with an error in a change of 1.18 J/m², against a bar of 0.45 and 1.44 for predicting no change", "least_change_taken_as_resolved": "1.45 J/m²"}, "contact potential": {"bar": "missed, with an error in a change of 0.41 eV, against a bar of 0.30 and 0.82 for predicting no change", "least_change_taken_as_resolved": "0.45 eV"}}}, "warnings": ["Nothing tests how far the two crystals would react in time, or whether this interface could be grown. Other faces, endings or oxygen contents can give very different values."], "caution": "Some of these results are doubtful; see the notes after them.", "substrate": {"formula": "YRh2", "space_group": "Fd-3m", "lattice_lengths_A": [7.482, 7.482, 7.482], "face": "(100)", "cells_in_the_ending": 1, "outer_planes_before_relaxing": "Rh₂, Y at 0.9 Å, Rh₂ at 1.9 Å, Y at 2.8 Å", "on_the_relaxed_bare_face": "each element's outermost atom lies at a depth of 0.0 Å for Rh and 0.6 Å for Y", "bare_work_function_eV": 4.34}, "film": {"formula": "YP", "space_group": "Fm-3m", "lattice_lengths_A": [5.67, 5.67, 5.67], "face": "(100)", "cells_in_the_ending": 1, "outer_planes_before_relaxing": "YP, YP at 2.8 Å", "on_the_relaxed_bare_face": "each element's outermost atom lies at a depth of 0.0 Å for P and 0.1 Å for Y", "note": "The lattice lengths are the unstrained crystal's, and the bare levels the strained film's.", "bare_work_function_eV": 4.13}, "fit": "8 cells of YP(100) on 5 of YRh₂(100), with [010] along [01-3], in 139.9 Å² and 185 atoms; the film is strained by +4.3% and +4.3% in the plane and −1.1% along its normal", "values": {"work_of_separation_J_per_m2": 2.28, "shortest_distance_across_A": 2.26, "contact_potential_eV": -0.2}, "standard_errors": {"contact_potential_eV": 0.11}, "definitions": {"work_of_separation_J_per_m2": "The energy to part the interface into two relaxed slabs, with the film still strained.", "shortest_distance_across_A": "The shortest distance between an atom of the substrate and one of the film.", "contact_potential_eV": "The film's work function less the substrate's, on the bare faces that join.", "standard_errors": "Rough allowances for tied endings, a field in a slab, charge in r²SCAN's bands or a semimetal's gap on the k-mesh. They aren't statistical, and leave out the method's own error."}, "search": ["the learned potential PET-MAD, with D3's dispersion, relaxed 30 placings of 3 pairs of endings, and has a work of separation of 2.34 J/m² for this one", "YRh₂ ends, before relaxing and in one cell of its face, in Rh₂, Y at 0.9 Å, Rh₂ at 1.9 Å, Y at 2.8 Å", "YP ends, before relaxing and in one cell of its face, in YP, YP at 2.8 Å"], "other_endings": ["in the same DFT with YRh₂ ending in Rh, Y at 0.9 Å, Rh₂ at 1.9 Å, Y at 2.8 Å (the cut goes through a plane of Rh₂, and leaves it partly filled, with Rh), which ranks 0.38 J/m² behind: contact potential +0.40 eV and work of separation 2.06 J/m², with a bare work function of 3.73 eV for YRh₂ and P–Rh nearest across (its joined cell's furthest atom, of Rh, moved 2.73 Å; less sure, for a rearranged joined cell)", "in the same DFT with YRh₂ ending in Y, Rh₂ at 0.9 Å, Y at 1.9 Å, Rh₂ at 2.8 Å, which ranks 0.74 J/m² behind: contact potential +0.92 eV and work of separation 1.54 J/m², with a bare work function of 3.21 eV for YRh₂ and P–Rh nearest across (its joined cell's furthest atom, of Y, moved 0.71 Å)"], "bonding": "shortest distance across 2.26 Å (P–Rh, the film's atom first); contacts within 1.17 times their covalent radii and 0.7 Å of both atoms' shortest: P–Rh 10.7 per nm² at 2.26–2.67 Å, Y–Rh 8.6 per nm² at 2.62–3.09 Å, P–Y 2.1 per nm² at 2.81–3.15 Å, Y–Y 1.4 per nm² at 3.33–3.34 Å", "structure": {"cell_A": [[5.29, 10.581, 0.0], [-10.581, 5.29, 0.0], [0.0, 0.0, 38.4]], "symbols": "Y Rh Rh Y Rh Rh Y Rh Rh Y Rh Rh Y Rh Rh Y Rh Rh Y Rh Rh Y Rh Rh Y Rh Rh Y Rh Rh Y Rh Rh Y Rh Rh Y Rh Rh Y Rh Rh Y Rh Rh Y Rh Rh Y Rh Rh Y Rh Rh Y Rh Rh Y Rh Rh Y Rh Rh Y Rh Rh Y Rh Rh Y Rh Rh Y Rh Rh Y Rh Rh Y Rh Rh Y Rh Rh Y Rh Rh Y Rh Rh Y Rh Rh Y Rh Rh Y Rh Rh Y Rh Rh Y Rh Rh Y P Y P Y P Y P Y P Y P Y P Y P Y P Y P Y P Y P Y P Y P Y P Y P Y P Y P Y P Y P Y P Y P Y P Y P Y P Y P Y P Y P Y P Y P Y P Y P Y P Y P Y P Y P Y P Y P Y P Y P", "substrate_atoms": 105, "positions_from_the_learned_potential_A": [[-5.29, 7.93, 6.61], [-2.64, 6.54, 7.4], [-2.64, 9.32, 7.4], [-5.29, 5.28, 8.47], [-3.97, 7.93, 9.18], [-1.34, 7.93, 9.19], [-2.65, 5.29, 10.22], [-5.29, 9.24, 11.1], [-5.29, 6.62, 11.1], [-2.65, 7.94, 12.05], [-1.32, 5.29, 12.99], [-3.97, 5.29, 12.99], [-5.3, 8.0, 13.98], [-2.64, 6.62, 14.92], [-2.65, 9.25, 14.9], [-5.34, 5.33, 15.74], [-4.04, 7.97, 16.78], [-1.28, 7.9, 16.75], [-2.88, 5.53, 17.77], [-5.31, 9.34, 18.7], [-5.74, 6.53, 18.55], [-5.29, 13.22, 6.61], [-2.64, 11.83, 7.4], [-7.93, 4.03, 7.4], [-5.29, 10.57, 8.47], [-3.97, 13.22, 9.18], [-1.34, 13.22, 9.19], [-2.65, 10.58, 10.22], [-5.29, 14.53, 11.1], [-5.29, 11.91, 11.1], [-2.65, 13.23, 12.05], [-1.32, 10.58, 12.99], [-3.97, 10.58, 12.99], [-5.31, 13.17, 13.93], [-2.65, 11.87, 14.83], [-2.63, 14.53, 14.83], [-5.26, 10.62, 15.94], [-3.99, 13.18, 16.6], [-1.31, 13.07, 16.66], [-2.44, 10.38, 17.73], [-5.21, 14.62, 18.47], [-4.33, 12.04, 18.95], [0.0, 2.64, 6.61], [-7.93, 6.54, 7.4], [-7.93, 9.32, 7.4], [5.29, 10.57, 8.47], [-9.26, 7.93, 9.18], [-6.63, 7.93, 9.19], [-7.94, 5.29, 10.22], [0.0, 3.95, 11.1], [0.0, 1.33, 11.1], [-7.94, 7.94, 12.05], [-6.61, 5.29, 12.99], [-9.26, 5.29, 12.99], [0.02, 2.71, 13.93], [-7.95, 6.63, 14.91], [-8.0, 9.29, 14.88], [-10.55, 5.3, 15.63], [1.3, 2.63, 16.78], [-6.65, 8.1, 16.73], [-7.98, 5.04, 17.58], [-0.89, 3.93, 18.95], [-0.06, 1.3, 18.52], [0.0, 7.93, 6.61], [2.65, 6.54, 7.4], [2.65, 9.32, 7.4], [-0.0, 5.28, 8.47], [1.32, 7.93, 9.18], [3.95, 7.93, 9.19], [2.64, 5.29, 10.22], [0.0, 9.24, 11.1], [0.0, 6.62, 11.1], [2.65, 7.94, 12.05], [-6.61, 10.58, 12.99], [1.32, 5.29, 12.99], [0.01, 7.86, 13.95], [2.68, 6.57, 14.91], [2.68, 9.23, 14.89], [-0.06, 5.25, 15.95], [1.32, 7.82, 16.71], [-6.58, 13.25, 16.77], [2.64, 5.3, 17.85], [0.96, 9.21, 18.94], [-0.01, 6.59, 18.68], [0.0, 13.22, 6.61], [2.65, 11.83, 7.4], [-2.64, 4.03, 7.4], [-0.0, 10.57, 8.47], [-3.97, 2.64, 9.18], [-1.34, 2.64, 9.19], [2.64, 10.58, 10.22], [-5.29, 3.95, 11.1], [0.0, 11.91, 11.1], [-2.65, 2.65, 12.05], [3.97, 10.58, 12.99], [1.32, 10.58, 12.99], [0.0, 13.21, 13.95], [-2.63, 1.34, 14.81], [-2.65, 4.0, 14.84], [0.07, 10.5, 15.75], [-3.98, 2.73, 16.65], [-1.3, 2.69, 16.63], [2.75, 10.77, 17.52], [-5.4, 3.87, 18.47], [0.14, 11.81, 18.43], [3.34, 10.01, 31.67], [-4.59, 13.98, 31.79], [-4.59, 13.98, 28.98], [3.34, 10.01, 28.95], [3.34, 10.01, 26.16], [-4.6, 13.98, 26.16], [-4.56, 13.99, 23.35], [3.34, 9.98, 23.38], [3.44, 9.9, 20.66], [-4.49, 13.94, 20.52], [0.7, 4.72, 31.67], [-7.24, 8.69, 31.79], [-7.24, 8.69, 28.98], [0.69, 4.72, 28.95], [0.69, 4.72, 26.16], [-7.24, 8.69, 26.16], [-7.19, 8.7, 23.35], [0.7, 4.72, 23.45], [0.87, 4.66, 20.78], [-7.15, 8.78, 20.33], [-5.92, 11.33, 31.67], [-3.27, 10.01, 31.79], [-3.27, 10.01, 28.98], [-5.92, 11.33, 28.95], [-5.92, 11.33, 26.16], [-3.27, 10.01, 26.16], [-3.3, 10.07, 23.35], [-5.94, 11.36, 23.44], [-6.14, 11.41, 20.75], [-3.45, 10.13, 20.37], [-1.95, 12.66, 31.67], [0.7, 11.33, 31.79], [0.7, 11.33, 28.98], [-1.95, 12.66, 28.95], [-1.95, 12.66, 26.16], [0.69, 11.33, 26.16], [0.67, 11.31, 23.33], [-1.93, 12.67, 23.29], [-1.86, 12.74, 20.44], [0.77, 11.08, 20.52], [-8.56, 6.04, 31.67], [-5.92, 4.72, 31.79], [-5.92, 4.72, 28.98], [-8.57, 6.04, 28.95], [-8.56, 6.04, 26.16], [-5.92, 4.72, 26.16], [-5.9, 4.73, 23.31], [-8.55, 6.08, 23.36], [-8.57, 6.25, 20.64], [-5.98, 4.93, 20.43], [-4.6, 7.37, 31.67], [-1.95, 6.04, 31.79], [-1.95, 6.04, 28.98], [-4.6, 7.36, 28.95], [-4.6, 7.36, 26.16], [-1.95, 6.04, 26.16], [-1.94, 5.98, 23.34], [-4.57, 7.38, 23.39], [-4.44, 7.39, 20.66], [-1.82, 5.87, 20.38], [-0.63, 8.69, 31.67], [2.02, 7.37, 31.79], [2.02, 7.37, 28.98], [-0.63, 8.69, 28.95], [-0.63, 8.69, 26.16], [2.02, 7.36, 26.16], [1.96, 7.38, 23.37], [-0.67, 8.66, 23.38], [-0.92, 8.63, 20.65], [1.9, 7.31, 20.21], [-3.27, 3.4, 31.67], [-0.63, 2.07, 31.79], [-0.63, 2.08, 28.98], [-3.28, 3.4, 28.95], [-3.27, 3.4, 26.16], [-0.63, 2.07, 26.16], [-0.65, 2.06, 23.36], [-3.3, 3.38, 23.3], [-3.35, 3.22, 20.46], [-0.69, 2.1, 20.55]], "relaxed_positions_A": [[-5.29, 7.93, 6.61], [-2.64, 6.54, 7.4], [-2.64, 9.32, 7.4], [-5.29, 5.28, 8.47], [-3.97, 7.93, 9.18], [-1.34, 7.93, 9.19], [-2.65, 5.29, 10.22], [-5.29, 9.24, 11.1], [-5.29, 6.62, 11.1], [-2.65, 7.94, 12.05], [-1.32, 5.29, 12.99], [-3.97, 5.29, 12.99], [-5.29, 7.98, 13.97], [-2.64, 6.61, 14.88], [-2.64, 9.26, 14.86], [-5.32, 5.32, 15.77], [-4.04, 7.96, 16.7], [-1.28, 7.92, 16.71], [-2.88, 5.6, 17.8], [-5.32, 9.32, 18.65], [-5.73, 6.58, 18.52], [-5.29, 13.22, 6.61], [-2.64, 11.83, 7.4], [-7.93, 4.03, 7.4], [-5.29, 10.57, 8.47], [-3.97, 13.22, 9.18], [-1.34, 13.22, 9.19], [-2.65, 10.58, 10.22], [-5.29, 14.53, 11.1], [-5.29, 11.91, 11.1], [-2.65, 13.23, 12.05], [-1.32, 10.58, 12.99], [-3.97, 10.58, 12.99], [-5.3, 13.17, 13.93], [-2.64, 11.86, 14.83], [-2.63, 14.53, 14.84], [-5.25, 10.62, 15.94], [-3.97, 13.16, 16.61], [-1.32, 13.1, 16.66], [-2.45, 10.33, 17.76], [-5.14, 14.62, 18.47], [-4.3, 12.06, 18.97], [0.0, 2.64, 6.61], [-7.93, 6.54, 7.4], [-7.93, 9.32, 7.4], [5.29, 10.57, 8.47], [-9.26, 7.93, 9.18], [-6.63, 7.93, 9.19], [-7.94, 5.29, 10.22], [0.0, 3.95, 11.1], [0.0, 1.33, 11.1], [-7.94, 7.94, 12.05], [-6.61, 5.29, 12.99], [-9.26, 5.29, 12.99], [0.01, 2.71, 13.93], [-7.94, 6.62, 14.89], [-7.98, 9.29, 14.85], [-10.54, 5.3, 15.64], [1.3, 2.6, 16.73], [-6.68, 8.12, 16.7], [-7.95, 5.05, 17.62], [-0.96, 3.9, 18.96], [-0.11, 1.32, 18.5], [0.0, 7.93, 6.61], [2.65, 6.54, 7.4], [2.65, 9.32, 7.4], [-0.0, 5.28, 8.47], [1.32, 7.93, 9.18], [3.95, 7.93, 9.19], [2.64, 5.29, 10.22], [0.0, 9.24, 11.1], [0.0, 6.62, 11.1], [2.65, 7.94, 12.05], [-6.61, 10.58, 12.99], [1.32, 5.29, 12.99], [0.01, 7.87, 13.96], [2.68, 6.58, 14.87], [2.67, 9.25, 14.88], [-0.05, 5.26, 15.96], [1.35, 7.79, 16.69], [-6.58, 13.27, 16.73], [2.65, 5.3, 17.9], [0.98, 9.18, 18.91], [-0.03, 6.58, 18.65], [0.0, 13.22, 6.61], [2.65, 11.83, 7.4], [-2.64, 4.03, 7.4], [-0.0, 10.57, 8.47], [-3.97, 2.64, 9.18], [-1.34, 2.64, 9.19], [2.64, 10.58, 10.22], [-5.29, 3.95, 11.1], [0.0, 11.91, 11.1], [-2.65, 2.65, 12.05], [3.97, 10.58, 12.99], [1.32, 10.58, 12.99], [0.0, 13.21, 13.95], [-2.62, 1.33, 14.82], [-2.65, 4.01, 14.84], [0.07, 10.49, 15.78], [-3.96, 2.7, 16.65], [-1.31, 2.71, 16.63], [2.74, 10.76, 17.55], [-5.35, 3.88, 18.47], [0.11, 11.82, 18.44], [3.32, 10.01, 31.67], [-4.61, 13.98, 31.79], [-4.61, 13.98, 28.98], [3.32, 10.01, 28.95], [3.32, 10.01, 26.16], [-4.61, 13.98, 26.16], [-4.58, 13.99, 23.37], [3.32, 9.98, 23.38], [3.41, 9.87, 20.69], [-4.53, 13.94, 20.53], [0.68, 4.72, 31.67], [-7.26, 8.69, 31.79], [-7.26, 8.69, 28.98], [0.67, 4.72, 28.95], [0.68, 4.72, 26.16], [-7.26, 8.69, 26.16], [-7.21, 8.7, 23.38], [0.68, 4.71, 23.44], [0.84, 4.72, 20.77], [-7.19, 8.8, 20.38], [-5.94, 11.34, 31.67], [-3.29, 10.01, 31.79], [-3.29, 10.01, 28.98], [-5.94, 11.33, 28.95], [-5.94, 11.33, 26.16], [-3.29, 10.01, 26.16], [-3.31, 10.07, 23.36], [-5.94, 11.36, 23.43], [-6.14, 11.38, 20.76], [-3.44, 10.11, 20.38], [-1.97, 12.66, 31.67], [0.68, 11.34, 31.79], [0.68, 11.34, 28.98], [-1.97, 12.66, 28.95], [-1.97, 12.66, 26.16], [0.68, 11.33, 26.16], [0.66, 11.31, 23.33], [-1.95, 12.67, 23.29], [-1.89, 12.73, 20.46], [0.75, 11.05, 20.49], [-8.58, 6.05, 31.67], [-5.93, 4.72, 31.79], [-5.93, 4.72, 28.98], [-8.59, 6.04, 28.95], [-8.58, 6.04, 26.16], [-5.94, 4.72, 26.16], [-5.92, 4.73, 23.32], [-8.57, 6.08, 23.36], [-8.6, 6.25, 20.67], [-6.04, 4.96, 20.38], [-4.61, 7.37, 31.67], [-1.97, 6.04, 31.79], [-1.97, 6.05, 28.98], [-4.62, 7.37, 28.95], [-4.61, 7.37, 26.16], [-1.97, 6.04, 26.16], [-1.97, 5.98, 23.36], [-4.59, 7.38, 23.39], [-4.48, 7.42, 20.68], [-1.85, 5.88, 20.4], [-0.65, 8.69, 31.67], [2.0, 7.37, 31.79], [2.0, 7.37, 28.98], [-0.65, 8.69, 28.95], [-0.65, 8.69, 26.16], [2.0, 7.37, 26.16], [1.94, 7.38, 23.38], [-0.69, 8.67, 23.37], [-0.9, 8.62, 20.66], [1.91, 7.31, 20.28], [-3.29, 3.4, 31.67], [-0.64, 2.08, 31.79], [-0.64, 2.08, 28.98], [-3.29, 3.4, 28.95], [-3.29, 3.4, 26.16], [-0.65, 2.08, 26.16], [-0.67, 2.07, 23.38], [-3.31, 3.37, 23.3], [-3.36, 3.23, 20.48], [-0.7, 2.08, 20.55]], "largest_force_eV_per_A": 0.022}, "notes_on_the_results": {"warnings": ["YP has few states at its Fermi level, which its faces, strain or doping can therefore move, and it's calculated without spin–orbit coupling. On this k-mesh its slab shows a gap of 0.23 eV, within which that level is unsure, and the standard errors allow half of it."]}, "run_times": ["structure search with the learned potential PET-MAD and D3 (185 atoms): 333 s on 16 vCPUs (AMD EPYC).", "r²SCAN+rVV10 relaxation of a slab in our DFT code, 7 runs (80 to 185 atoms): 47 to 650 s each on 16 vCPUs (AMD EPYC).", "r²SCAN+rVV10 single point of a slab in our DFT code, 3 runs (185 atoms): 287 to 616 s each on 60 vCPUs (AMD EPYC, Intel Xeon).", "r²SCAN+rVV10 single point of a slab in our DFT code, 4 runs (80 to 105 atoms): 60 to 300 s each on 16 vCPUs (AMD EPYC, Intel Xeon)."]}